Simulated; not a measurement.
{"formula": "NH4In(C2O4)2·2H2O", "space_group": "P6_222", "property": "electronic permittivity and Born charges", "method": {"name": "HSE06 perturbation theory, with the ions held, on the structure from r²SCAN+rVV10", "program": "dft", "known_error": "In our tests of HSE06 on 19 crystals without moments, the electronic permittivity was typically 2% from the measured one, and at worst 35% too low, but no tested crystal was molecular or hydrogen-bonded."}, "notes": ["The indices and the reflectance, at normal incidence, hold well below the gap and above the vibrations, and the polarisability is by Clausius and Mossotti's relation. A single permittivity is a mean over directions, and the single index and the reflectance follow from the mean electronic permittivity. The principal indices are listed lowest first, and the birefringence is their spread.", "Tensors have x along a and y in the plane of a and b, and a Born tensor is that of the atom at its site's listed position, with a row for each direction of the field. An element's sites are numbered in the structure's order.", "The structure's stability wasn't tested in HSE06.", "The remaining notes are on the crystal's structure and ground state.", "The gap in r²SCAN+rVV10 is typically 20 to 30% too narrow, by our tests."], "values": {"electronic_permittivity": 2.25, "refractive_index": 1.5, "principal_refractive_indices": [1.472, 1.511, 1.511], "birefringence": 0.039, "reflectance_below_the_gap": 0.04, "electronic_polarisability_Å3_per_formula_unit": 18.5, "electronic_permittivity_tensor": [[2.28, 0, 0], [0, 2.28, 0], [0, 0, 2.17]], "born_charges_e": [{"site": "N", "mean": -0.67, "tensor": [[-0.54, 0, 0], [0, -0.76, 0], [0, 0, -0.7]]}, {"site": "H1", "mean": 0.49, "tensor": [[0.41, -0.11, 0.14], [-0.11, 0.56, -0.23], [0.14, -0.26, 0.52]]}, {"site": "H2", "mean": 0.52, "tensor": [[0.48, 0.29, 0.09], [0.36, 0.77, 0.12], [0.03, 0.04, 0.32]]}, {"site": "In", "mean": 3.64, "tensor": [[2.82, 0, 0], [0, 4.15, 0], [0, 0, 3.94]]}, {"site": "C1", "mean": 1.57, "tensor": [[2.1, 0, -1.45], [0, 1.08, 0], [-1.41, 0, 1.53]]}, {"site": "C2", "mean": 1.48, "tensor": [[2.21, 0, -1.32], [0, 0.97, 0], [-1.32, 0, 1.26]]}, {"site": "O1", "mean": -1.04, "tensor": [[-1.0, 0, 0], [0, -1.18, 0.15], [0, 0.1, -0.93]]}, {"site": "O2", "mean": -1.39, "tensor": [[-1.81, -0.47, 1.02], [-0.08, -1.01, 0.05], [0.91, 0.36, -1.36]]}, {"site": "O3", "mean": -1.37, "tensor": [[-0.98, -0.31, -0.37], [0.12, -1.92, -0.67], [-0.18, -0.83, -1.22]]}]}, "structure": {"cell": {"a": 8.958, "c": 11.408}, "sites": [["N", "3a", 0, 0, 0], ["H", "12k", 0.026, 0.1038, 0.281], ["H", "12k", 0.0997, 0.3585, 0.1787], ["In", "3c", 0.5, 0, 0], ["C", "6j", 0.2103, 0.4206, 0.5], ["C", "6j", 0.3099, 0.6198, 0.5], ["O", "6h", 0.2445, 0, 0.5], ["O", "12k", 0.0772, 0.3454, 0.5614], ["O", "12k", 0.2435, 0.5516, 0.7769]], "relaxed_in": "r²SCAN+rVV10", "starting_structure": "a calculated one from the Materials Project"}, "ground_state": {"method": "r²SCAN+rVV10", "program": "dft", "energy_above_hull_meV_per_atom": 42, "magnetic_order": "none"}, "run_times": {"this_property": ["HSE06 single point (72 atoms, 2×2×2 k-mesh): 38 s on 16 vCPUs (Intel Xeon).", "HSE06 DFPT permittivity and Born charges with their ground state (72 atoms, 2×2×2 k-mesh, further k-points of its own for the field's response): 3.3 min on 32 vCPUs (Intel Xeon).", "Together these used 1.9 vCPU-hours."]}}